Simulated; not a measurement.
{"material": "amorphous Si₆₉Zr₂₄B₇ oxide", "nominal_atomic_percent": {"B": 2.36, "O": 66.27, "Si": 23.27, "Zr": 8.09}, "how_its_cells_were_made": "The learned potential PET-MAD-S 1.6 cooled 6 melts of about 99 atoms (starting temperature 4100 to 4500 K) at 110 to 120 K/ps, with its pressure corrected to DFT's, to 45% of their starting temperature, and then to 300 K in a few ps. VASP, in r²SCAN+rVV10 without spin, then relaxed each glass's atoms and volume at 0 K. Springs kept the hot anions from pairing. So fast a quench leaves more disorder than a real glass has, and the composition may really crystallise or unmix.", "cell": "Number 5 of 6. One cell's values scatter about the glass's.", "atoms_in_the_cell": {"B": 2, "O": 65, "Si": 23, "Zr": 8}, "structure": {"method": "A learned potential's quench, last relaxed in r²SCAN+rVV10 by our DFT code.", "cubic_cell_side_angstrom": 11.029, "positions_angstrom": {"B": [[6.55, 9.17, 9.26], [1.6, 4.3, 2.43]], "O": [[0.85, 0.5, 1.0], [0.67, 9.07, 1.01], [7.38, 9.07, 2.61], [7.79, 8.75, 5.52], [8.11, 5.12, 8.01], [10.69, 5.6, 8.71], [3.85, 5.13, 7.79], [9.08, 0.72, 5.59], [8.94, 6.09, 5.6], [7.58, 2.38, 6.88], [3.1, 0.55, 8.93], [7.04, 4.32, 2.42], [2.16, 5.48, 2.94], [7.23, 8.35, 10.19], [0.71, 9.96, 8.88], [0.34, 6.1, 0.27], [6.71, 8.74, 7.94], [8.67, 6.17, 10.32], [9.35, 10.6, 10.84], [5.3, 8.16, 1.0], [3.37, 4.55, 5.22], [2.06, 0.45, 3.72], [3.42, 2.61, 7.15], [9.54, 3.72, 9.89], [9.61, 6.14, 2.92], [2.36, 3.29, 1.97], [4.77, 9.24, 3.27], [1.22, 7.52, 9.23], [5.89, 10.76, 1.37], [3.36, 0.37, 0.41], [4.46, 1.4, 2.87], [1.0, 1.86, 7.71], [8.88, 0.38, 8.18], [0.25, 2.15, 5.21], [1.43, 4.24, 6.83], [10.1, 8.77, 3.09], [2.68, 0.27, 6.35], [7.17, 1.74, 2.76], [5.5, 2.06, 0.6], [9.68, 8.29, 9.13], [10.05, 3.79, 6.8], [4.48, 4.2, 10.28], [5.48, 2.06, 9.19], [0.07, 7.87, 6.97], [5.08, 9.28, 9.64], [6.76, 6.68, 3.57], [0.22, 5.22, 4.74], [4.72, 5.05, 3.06], [5.14, 8.89, 5.83], [2.97, 8.76, 10.93], [4.33, 6.74, 9.9], [6.88, 10.61, 9.56], [0.35, 10.54, 5.33], [9.3, 8.1, 0.77], [2.66, 9.2, 4.87], [6.75, 10.93, 6.54], [3.77, 7.02, 4.46], [8.02, 1.64, 10.34], [0.24, 4.16, 2.43], [2.16, 5.12, 9.72], [6.48, 4.49, 5.01], [9.08, 3.63, 3.89], [10.13, 0.66, 3.21], [7.05, 3.92, 10.61], [8.97, 3.0, 1.33]], "Si": [[3.73, 5.33, 9.41], [4.13, 8.59, 4.61], [0.39, 2.94, 6.64], [8.4, 0.22, 9.72], [8.43, 3.07, 10.84], [6.25, 5.17, 3.55], [2.55, 1.29, 7.58], [0.87, 6.07, 9.8], [10.27, 4.78, 3.55], [5.78, 1.25, 2.03], [3.09, 4.14, 6.74], [4.41, 8.16, 10.67], [8.05, 0.84, 6.82], [8.71, 7.79, 10.32], [9.16, 5.13, 9.21], [0.14, 8.51, 8.47], [8.06, 3.11, 2.66], [6.59, 9.31, 6.45], [3.47, 5.54, 3.93], [1.95, 10.62, 5.08], [5.66, 3.14, 10.37], [5.88, 9.23, 2.08], [10.47, 0.75, 4.79]], "Zr": [[10.85, 7.36, 1.72], [2.57, 1.33, 2.07], [8.36, 7.82, 3.9], [10.22, 10.38, 1.67], [1.71, 10.26, 10.63], [10.66, 5.97, 6.47], [4.86, 0.39, 10.06], [7.99, 4.19, 6.25]]}}, "density": {"method": "The volume that VASP's r²SCAN+rVV10 gave after the learned potential's quench.", "known_error": "It was 4% from the measured density (root mean square) in 45 oxide glasses and dense films.", "g_per_cm3": 3.02}, "thermal_conductivity": {"method": "Calculated by the harmonic theory of Allen and Feldman, in r²SCAN+rVV10 without spin, by our plane-wave PAW DFT code. That relaxed the cell's atoms again at its volume, to 0.003 eV/Å, and found its force constants by perturbation theory, at 500 eV and Γ. They were interpolated to 4×4×4 wavevectors, with the long-ranged forces of the Born charges. A mode's diffusivity sums its couplings to the others by the heat flux, and we gave that sum's delta function a Gaussian's standard deviation of 1.5 meV, which is four spacings of the lower half of the modes. The modes have Bose–Einstein statistics, and the structure is frozen at every temperature. Anharmonicity, the long free paths of sound waves, any electrons' heat and a film's interfaces are left out.", "known_error": "It usually reads low, and it failed its check on films. For about 55 bulk oxide glasses at room temperature, it gave a median 0.8 of the measured value, and 0.65 to 1.1 for eight in ten. About a quarter of those were measured as diffusivities, which we multiplied by our own heat capacities. For 19 oxide and nitride films the median was 0.8 too, but that range was 0.5 to 1.6, and it predicted the changes between one laboratory's films no better than assuming none. In–Zn and In–Ga–Zn oxides read 0.45 to 0.75, and no oxide of Hf or Zr could be checked. Other temperatures are nearly unchecked, and the cold values can be much lower still, as Si₃N₄'s was at 100 K.", "at_300_k_w_per_m_k": 0.817, "along_x_y_and_z_at_300_k_w_per_m_k": [0.8, 0.865, 0.787], "by_temperature_w_per_m_k": {"100 K": 0.419, "150 K": 0.571, "200 K": 0.679, "250 K": 0.758, "300 K": 0.817, "400 K": 0.899, "500 K": 0.951, "600 K": 0.985}}, "dielectric_response": {"method": "Perturbation theory in r²SCAN+rVV10 by our DFT code, on a shifted 2×2×2 mesh, with the ions' part from the harmonic modes at Γ. One soft mode can dominate that part in a cell.", "known_error": "These weren't themselves checked against measurements. In 356 oxide cells both constants were a median 2% above those of a method in VASP, whose static constant erred by about 25% against measured oxides. That one was 1.6 to 1.8 times too high for five of nine films with much La or Zr, and only 0.4 to 0.6 of the four highest measured constants, those of Nb₂O₅, SrTa₂O₆, LaLuO₃ and a bismuth borate.", "electronic_dielectric_constant": 2.7, "static_dielectric_constant": 6.75, "mean_born_charges_e": {"B": 2.57, "O": -1.82, "Si": 3.4, "Zr": 4.4}}, "run_times": ["r²SCAN+rVV10 relaxation, perturbation theory with a field and Allen–Feldman sums in our DFT code (98 atoms): 390 s on 16 vCPUs (AMD EPYC)."]}